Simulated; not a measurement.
{"formula": "Ba2In", "space_group": "Pnma", "property": "surface energy and work function", "of": {"face": "(1 0 0)", "termination": "Ba, with Ba at 1.26 Å and In at 1.78 Å beneath it as cut"}, "method": {"name": "r²SCAN on a slab", "program": "dft", "known_error": "In our r²SCAN tests on four faces of Fe and Ni, work functions were 0.25 to 1.0 eV too low, and Fe's mean surface energy matched measurement; other magnets' are untested."}, "notes": ["The slab was started in the crystal's magnetic order, and no other was tried at the face.", "The surface stress is rough: in our test on one face of a metal, it went from 0.8 to 1.9 N/m with the mesh and the thickness.", "The cut breaks 15.4 Ba–Ba (4.08 to 4.43 Å) and 9.2 Ba–In (3.62 to 3.76 Å) bonds per nm², for the two new faces together.", "The slab is bare and stoichiometric. A learned potential (PET-OMat) chose its cut and starting positions, from which r²SCAN relaxed it. A reconstruction may have been missed, and no other thickness was tried."], "caution": "Some of these results are doubtful; see the notes after them.", "structure": {"cell": {"a": 8.243, "b": 5.926, "c": 10.975}, "sites": [["Ba", "4c", 0.0198, 0.25, 0.1899], ["Ba", "4c", 0.1729, 0.25, 0.5752], ["In", "4c", 0.2361, 0.25, 0.8955]], "relaxed_in": "r²SCAN", "starting_structure": "a calculated one from the Materials Project", "slab": {"atoms": 24, "thickness_A": 16.5, "surface_cell": {"a": 5.93, "b": 10.98, "gamma": 90.0}}}, "values": {"surface_energy_J_per_m2": 0.44, "work_function_eV": 2.19, "tensile_surface_stress_averaged_over_directions_N_per_m": 0.7, "outer_atoms_move_out_from_slab_middle_A": {"Ba": -0.13}}, "ground_state": {"method": "r²SCAN", "program": "dft", "energy_above_hull_meV_per_atom": 10, "magnetic_order": "ferromagnetic", "kind_of_order_is_decided_in_this_method": false}, "notes_on_the_results": {"notes": ["Another cut of this face, which the learned potential puts about as low or lower, wasn't calculated to the end or failed a check.", "The remaining notes are on the crystal's structure and ground state.", "Learned potentials relaxed some other structures of this formula and put them higher, and DFT didn't calculate them, so one may still be lower.", "The magnetic order is undecided, since the lowest states are too close to rank with confidence. DFT often gives a metal weak moments that the real one lacks, so this one's may not be real."]}, "run_times": {"this_property": ["The learned potential PET-OMat, first guess at the structure, which DFT may not use (12 atoms): 9 s on 4 vCPUs (AMD EPYC).", "The learned potential PET-OMat, screening and relaxations of candidate slabs, 3 runs (at most 96 atoms): from 27 s (1 face) to 3.4 min (13 faces) on 16 vCPUs, summing to 4.7 min.", "r²SCAN relaxation in a fixed cell, 4 runs (spin-polarised, cell with vacuum): from 94 s (12 atoms, 35 k-points, 5 steps) to 14 min (24 atoms, 28 k-points, 7 steps) on 16 vCPUs (AMD EPYC), summing to 28 min.", "r²SCAN single point, 10 runs (spin-polarised): from 95 s (12 atoms, 400 k-points) to 6.1 min (48 atoms, 20 k-points, cell with vacuum) on 16 vCPUs (AMD EPYC), summing to 31 min.", "Together these used 17 vCPU-hours.", "These runs were for 4 cuts of its faces together."]}}